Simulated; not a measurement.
{"material": "amorphous SiO₂/largely crystalline HfO₂ with an oxide layer of 50% Ge and 50% Pm", "family": "dipole layers between amorphous silica and largely crystalline hafnia", "design": {"dopant": "Pm", "codopant": "Ge", "share": 50}, "added_cations_1e14_per_cm2": {"Ge": 3.63, "Pm": 3.63}, "method": "Learned potentials made this structure. NEP89 quenched the two films, and PET-MAD relaxed them, and then, with every mass set to 25 u, melted the middle of the stack at 5000 K, held it at 3200 K for 4.5 ps, cooled it to 1400 K in 9 ps and then to 100 K, and relaxed it. r²SCAN in our DFT code at 500 eV (PAW, Γ point, dipole correction) then relaxed it for up to 12 steps, towards 0.12 eV/Å. Atoms tagged 0 stayed where the potentials put them, and those tagged 2 moved as one body. The undoped stacks' and crystalline oxides' values were calculated beforehand in our DFT code, with the same PAW files. A threshold shift is the vacuum step of a blank, which is the same stack with a layer of HfO₂, less this stack's. The learned potential is poor for open 4f shells, so it melted La in place of Pm, and only the DFT relaxation tells the two apart. There Pm is trivalent, with its 4f electrons held in the core, so their levels are left out of the gap.", "check_against_measurements": "This method missed its check: for six elements, differences between mean shifts were 0.32 V off, where 0.25 was allowed and predicting no change gives 0.44. That supports a large change's direction, and not its size. The other quantities are unchecked. No measured shift was compared for Ge. No measured shift was compared for Pm.", "limits": "There is no silicon channel, gate metal or fixed charge, and the layer was put at the interface by hand. The potentials have no explicit long-range electrostatics. PET-MAD's energies favour large dipoles more than r²SCAN's do, so it probably exaggerates differences between layers. The slab's free faces can set its gap. The melt's height is fixed by an assumed volume for each oxide, which the added thickness mostly repeats.", "note": "This is one small glass. Its step scatters from glass to glass by 0.6 to 1.2 V, depending on the layer, so only the mean of many is a prediction. A state's shares are as our DFT code divides it among the atoms, and another division would give other shares.", "caution": "Some of these results are doubtful; see the notes after them.", "zero_of_the_shifts": "The blank only adds HfO₂ to HfO₂, which should shift nothing, yet its vacuum step lies 0.26 ± 0.05 V from that of the stack with no layer, for an unknown cause. So the zero of these shifts is unsure by about that much, and those from the blank were mostly more negative than the measured ones. This layer's mean shift is negative from the blank and positive from the stack with no layer, so the calculation doesn't show which way it moves a threshold.", "threshold_shift_of_all_cells_V": {"mean": -0.233, "standard_error": 0.072, "cells": 126, "mean_from_the_stack_with_no_layer": 0.036}, "r2SCAN": {"vacuum_step_hafnia_less_silica_eV": -0.926, "slab_gap_eV": 4.18, "highest_filled_state_shares": {"Si": 0.0, "O": 0.95, "Hf": 0.04, "Pm": 0.0, "Ge": 0.0}, "lowest_empty_state_shares": {"Si": 0.11, "O": 0.62, "Hf": 0.08, "Pm": 0.03, "Ge": 0.16}, "threshold_shift_V": -1.096, "largest_force_left_eV_per_angstrom": 0.147, "dopants": {"Ge": {"effective_coordination_number": 3.97, "oxygen_bond_angstrom": 1.762, "share_of_its_oxygens_on_Si": 0.53, "share_of_its_oxygens_on_Hf": 0.33}, "Pm": {"effective_coordination_number": 5.67, "oxygen_bond_angstrom": 2.359, "share_of_its_oxygens_on_Si": 0.35, "share_of_its_oxygens_on_Hf": 0.78}}, "Si_O_Si_bridges": 40, "oxygens_on_one_Si": 16, "O_O_bonds": 0}, "structure_from_the_learned_potentials": {"cell_angstrom": [10.5, 10.5, 29.0], "elements": "Si O Si O Si O Si Si O O O Si O Si O O O Si O O O O Si O Si O O O O Si O O O O O O Si Si Si Si Si O O O O O Si O O O O O O O O O Si O O O Si Si O O O Si O Si O O Si Si O O Hf Hf O O Hf O Hf O O O O Hf Hf O Hf O Hf O O Hf O O O O O Hf O Hf O O O O Hf O O O O Hf O O Hf O O Hf Hf O O Hf O Hf Hf O Hf O O O Hf O O O Hf O O O O O O Hf Hf O O Pm O O Ge O O Pm O O Pm O Ge Ge O Ge O O Pm O O O", "tags": "0101000011111101111111011001100100101110100001111000001000010100110100101212211221211221122211122111212111112212111122111222121212212212221212221111111111111111111111", "positions_angstrom": [[3.743, 9.258, 7.172], [5.821, 3.311, 10.652], [0.996, 9.025, 6.33], [4.053, 4.765, 13.275], [5.669, 6.847, 7.338], [3.729, 0.395, 7.385], [1.188, 6.043, 6.011], [9.689, 3.949, 5.78], [10.036, 4.462, 13.77], [9.875, 1.463, 12.892], [8.387, 3.156, 9.61], [8.698, 1.609, 9.152], [0.687, 8.057, 10.274], [0.068, 5.998, 13.802], [6.398, 7.084, 8.763], [4.691, 7.916, 16.147], [2.163, 5.69, 11.575], [7.373, 3.817, 10.721], [0.446, 4.712, 9.771], [4.765, 10.115, 12.009], [8.195, 3.487, 12.087], [3.791, 1.59, 10.755], [3.985, 4.706, 6.132], [9.128, 0.767, 10.439], [2.914, 5.889, 12.993], [5.349, 4.508, 5.207], [6.988, 3.467, 7.04], [8.684, 10.467, 15.262], [3.076, 3.887, 10.066], [10.188, 5.199, 8.445], [9.614, 4.097, 7.407], [9.803, 3.027, 18.654], [8.946, 6.193, 8.73], [3.477, 3.138, 6.371], [10.184, 6.861, 12.474], [4.702, 2.614, 8.453], [7.681, 3.825, 15.617], [3.313, 0.279, 11.563], [4.37, 2.876, 10.009], [4.295, 1.884, 7.068], [9.036, 0.371, 12.01], [2.595, 9.152, 6.023], [4.532, 5.652, 7.383], [8.241, 4.316, 5.074], [0.747, 9.041, 7.941], [3.561, 7.325, 13.347], [9.924, 8.025, 11.334], [8.459, 7.779, 10.61], [5.95, 9.927, 14.462], [8.18, 1.117, 6.036], [0.695, 7.567, 5.664], [9.844, 1.242, 8.045], [0.072, 10.287, 5.842], [0.232, 5.026, 5.193], [2.323, 9.977, 10.501], [2.716, 5.594, 5.607], [6.854, 4.629, 5.889], [5.634, 1.477, 6.256], [7.288, 1.22, 8.447], [6.253, 3.343, 16.269], [9.772, 1.103, 6.394], [8.902, 1.421, 15.973], [5.046, 8.304, 6.835], [3.22, 8.6, 8.565], [7.27, 5.433, 10.607], [7.722, 6.665, 9.656], [6.85, 6.189, 6.399], [1.74, 8.937, 9.324], [0.929, 5.877, 7.622], [10.278, 2.436, 5.596], [1.686, 4.367, 10.757], [7.044, 1.832, 6.951], [6.798, 6.485, 17.584], [2.982, 2.949, 21.913], [3.03, 9.815, 19.809], [1.733, 6.441, 23.499], [5.836, 4.696, 23.923], [8.794, 4.452, 16.653], [0.048, 1.106, 18.389], [0.587, 4.692, 23.926], [1.734, 2.944, 23.499], [1.788, 4.749, 19.334], [8.231, 2.943, 21.914], [4.367, 3.192, 18.231], [1.734, 2.236, 18.511], [9.645, 8.191, 22.395], [6.983, 2.944, 23.5], [8.361, 2.55, 14.896], [4.384, 3.304, 14.744], [0.589, 8.192, 23.92], [4.396, 8.196, 22.395], [5.51, 9.945, 22.11], [9.18, 4.794, 20.349], [3.064, 3.082, 19.766], [6.957, 1.161, 19.694], [0.588, 1.194, 23.922], [8.23, 6.447, 21.913], [3.858, 1.179, 20.23], [4.141, 4.77, 20.349], [8.464, 6.452, 16.316], [3.03, 4.697, 23.872], [5.385, 4.828, 17.73], [0.259, 6.44, 22.11], [9.501, 1.074, 20.251], [4.489, 5.041, 15.878], [9.377, 8.091, 20.309], [5.375, 8.135, 18.14], [4.237, 8.165, 20.183], [0.261, 2.944, 22.109], [2.98, 9.943, 21.912], [2.403, 2.793, 14.744], [9.646, 4.692, 22.396], [10.444, 1.661, 16.407], [6.941, 4.448, 19.158], [8.036, 9.956, 19.786], [6.914, 8.22, 19.588], [8.28, 1.197, 23.871], [1.732, 9.942, 23.497], [0.288, 8.262, 18.804], [5.47, 2.165, 13.426], [8.023, 1.542, 17.319], [9.646, 1.194, 22.396], [5.838, 1.194, 23.925], [6.982, 6.445, 23.498], [8.201, 2.953, 19.775], [3.03, 8.194, 23.87], [2.853, 6.411, 19.772], [3.03, 1.196, 23.865], [1.393, 10.055, 18.666], [8.277, 4.695, 23.868], [4.396, 4.695, 22.396], [9.416, 9.776, 18.298], [8.281, 8.194, 23.872], [8.23, 9.945, 21.914], [8.07, 6.362, 19.679], [5.51, 2.944, 22.111], [2.981, 6.444, 21.913], [5.839, 8.197, 23.922], [9.394, 6.724, 18.13], [0.257, 9.943, 22.11], [4.262, 6.391, 18.308], [4.398, 1.194, 22.394], [6.984, 9.944, 23.5], [5.509, 6.446, 22.108], [4.221, 9.793, 18.192], [0.69, 4.202, 17.374], [7.602, 7.874, 15.143], [1.927, 10.128, 15.455], [5.882, 0.517, 13.057], [4.201, 1.354, 15.623], [1.612, 7.119, 17.762], [5.564, 1.216, 17.631], [9.764, 9.427, 12.14], [2.592, 0.616, 12.977], [5.551, 6.77, 14.376], [1.68, 5.888, 14.098], [2.642, 1.016, 14.74], [7.256, 9.521, 15.561], [10.14, 6.686, 15.206], [9.875, 3.184, 12.576], [7.474, 0.339, 12.376], [0.936, 3.293, 11.734], [2.46, 7.986, 15.706], [7.357, 5.228, 14.848], [6.719, 9.546, 17.228], [1.684, 8.074, 20.216]]}, "structure_after_r2SCAN": {"cell_angstrom": [10.5, 10.5, 29.0], "elements": "Si O Si O Si O Si Si O O O Si O Si O O O Si O O O O Si O Si O O O O Si O O O O O O Si Si Si Si Si O O O O O Si O O O O O O O O O Si O O O Si Si O O O Si O Si O O Si Si O O Hf Hf O O Hf O Hf O O O O Hf Hf O Hf O Hf O O Hf O O O O O Hf O Hf O O O O Hf O O O O Hf O O Hf O O Hf Hf O O Hf O Hf Hf O Hf O O O Hf O O O Hf O O O O O O Hf Hf O O Pm O O Ge O O Pm O O Pm O Ge Ge O Ge O O Pm O O O", "tags": "0101000011111101111111011001100100101110100001111000001000010100110100101212211221211221122211122111212111112212111122111222121212212212221212221111111111111111111111", "positions_angstrom": [[3.743, 9.258, 7.172], [5.787, 3.28, 10.645], [0.996, 9.025, 6.33], [3.72, 4.456, 13.178], [5.669, 6.847, 7.338], [3.729, 0.395, 7.385], [1.188, 6.043, 6.011], [9.689, 3.949, 5.78], [9.98, 4.273, 13.696], [9.758, 1.291, 12.854], [8.396, 3.117, 9.596], [8.693, 1.568, 9.157], [0.654, 7.97, 10.228], [-0.105, 5.851, 13.678], [6.398, 7.084, 8.763], [4.503, 7.555, 15.887], [1.995, 5.551, 11.486], [7.343, 3.755, 10.682], [0.402, 4.576, 9.715], [4.553, 9.97, 12.2], [8.123, 3.369, 12.05], [3.905, 1.397, 10.676], [3.985, 4.706, 6.132], [9.024, 0.671, 10.43], [2.729, 5.706, 12.902], [5.349, 4.508, 5.207], [6.988, 3.467, 7.04], [8.607, 9.92, 14.933], [3.009, 3.694, 10.091], [10.188, 5.199, 8.445], [9.614, 4.097, 7.407], [9.547, 2.452, 18.244], [8.946, 6.193, 8.73], [3.477, 3.138, 6.371], [10.062, 6.673, 12.318], [4.702, 2.614, 8.453], [7.369, 3.329, 15.333], [3.225, 0.224, 11.558], [4.363, 2.772, 10.016], [4.295, 1.884, 7.068], [8.902, 0.198, 11.984], [2.595, 9.152, 6.023], [4.532, 5.652, 7.383], [8.241, 4.316, 5.074], [0.747, 9.041, 7.941], [3.483, 7.076, 13.24], [9.875, 7.927, 11.27], [8.39, 7.766, 10.575], [5.894, 10.047, 14.697], [8.18, 1.117, 6.036], [0.695, 7.567, 5.664], [9.844, 1.242, 8.045], [0.072, 10.287, 5.842], [0.232, 5.026, 5.193], [2.245, 9.919, 10.497], [2.716, 5.594, 5.607], [6.854, 4.629, 5.889], [5.634, 1.477, 6.256], [7.288, 1.22, 8.447], [5.994, 2.87, 16.086], [9.772, 1.103, 6.394], [8.665, 0.939, 15.538], [5.046, 8.304, 6.835], [3.22, 8.6, 8.565], [7.267, 5.368, 10.553], [7.701, 6.63, 9.64], [6.85, 6.189, 6.399], [1.718, 8.885, 9.317], [0.929, 5.877, 7.622], [10.278, 2.436, 5.596], [1.601, 4.185, 10.711], [7.044, 1.832, 6.951], [6.534, 5.941, 17.298], [2.639, 2.38, 21.451], [2.722, 9.297, 19.365], [1.39, 5.872, 23.037], [5.493, 4.126, 23.461], [8.576, 3.938, 16.28], [-0.275, 0.547, 17.948], [0.243, 4.123, 23.464], [1.39, 2.374, 23.037], [1.534, 4.194, 18.726], [7.888, 2.374, 21.452], [4.08, 2.515, 17.804], [1.44, 1.641, 18.012], [9.302, 7.622, 21.933], [6.64, 2.375, 23.038], [8.011, 2.07, 14.544], [4.059, 2.984, 14.627], [0.246, 7.623, 23.458], [4.052, 7.626, 21.933], [5.167, 9.376, 21.648], [8.915, 4.231, 19.904], [2.727, 2.497, 19.284], [6.628, 0.631, 19.202], [0.245, 0.625, 23.46], [7.887, 5.877, 21.451], [3.501, 0.628, 19.815], [3.877, 4.194, 19.796], [8.177, 5.933, 16.008], [2.686, 4.128, 23.41], [5.049, 4.257, 17.672], [-0.084, 5.871, 21.648], [9.168, 0.491, 19.783], [4.275, 4.628, 15.728], [9.072, 7.561, 19.855], [5.108, 7.622, 17.884], [3.902, 7.644, 19.752], [-0.082, 2.375, 21.647], [2.637, 9.374, 21.45], [1.96, 2.582, 14.897], [9.303, 4.122, 21.934], [10.192, 1.262, 15.962], [6.655, 3.907, 18.872], [7.696, 9.4, 19.273], [6.602, 7.64, 19.327], [7.937, 0.628, 23.409], [1.389, 9.373, 23.035], [0.001, 7.733, 18.368], [5.357, 2.049, 13.347], [7.793, 0.967, 16.893], [9.303, 0.625, 21.934], [5.495, 0.624, 23.463], [6.639, 5.875, 23.036], [7.931, 2.378, 19.337], [2.687, 7.625, 23.408], [2.488, 5.883, 19.286], [2.687, 0.626, 23.403], [1.099, 9.524, 18.234], [7.934, 4.126, 23.406], [4.052, 4.126, 21.934], [9.147, 9.22, 17.823], [7.938, 7.625, 23.41], [7.887, 9.376, 21.452], [7.813, 5.818, 19.29], [5.166, 2.375, 21.649], [2.638, 5.875, 21.451], [5.496, 7.627, 23.46], [9.156, 6.173, 17.748], [-0.086, 9.374, 21.648], [3.99, 5.925, 17.952], [4.055, 0.625, 21.932], [6.641, 9.375, 23.038], [5.166, 5.877, 21.646], [3.973, 9.323, 17.788], [0.447, 3.47, 16.808], [7.24, 7.436, 14.879], [1.586, 9.791, 15.097], [5.776, 0.383, 13.118], [3.833, 1.014, 15.318], [1.447, 6.725, 17.34], [5.336, 0.654, 17.128], [9.725, 9.305, 12.103], [2.372, 0.788, 12.814], [5.29, 6.229, 14.338], [1.503, 5.83, 14.016], [2.209, 0.798, 14.603], [7.164, 9.072, 15.441], [9.831, 6.52, 15.013], [9.787, 3.001, 12.499], [7.324, 0.081, 12.324], [0.83, 3.095, 11.644], [2.331, 7.754, 15.48], [7.058, 4.727, 14.557], [6.604, 9.025, 17.12], [1.341, 7.518, 19.813]]}, "notes_on_the_results": {"known_limit": "Where our DFT code holds a lanthanide's 4f shell in the core, it uses pslibrary's PAW files with an added f projector. That projector was set by agreement with VASP, so a repeat in VASP isn't wholly independent. "}, "run_times": ["melt and quench of 2 cells with the learned potential PET-MAD, 64 runs (166 atoms): 2,229 to 7,440 s each on 4 vCPUs (AMD EPYC, Intel Xeon).", "r²SCAN relaxation in our DFT code, 127 runs (166 atoms): 146 to 2,264 s each on 16 vCPUs (AMD EPYC, Intel Xeon).", "HSE06 single point in our DFT code, 4 runs (166 atoms): 524 to 1,050 s each on 16 vCPUs (AMD EPYC, Intel Xeon)."]}